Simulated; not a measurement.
{"formula": "TiAl3", "space_group": "Pm-3m", "property": "dilute substitutional solute", "of": {"solute": "Zn"}, "method": {"name": "r²SCAN supercell, relaxed in a fixed cell and corrected for its strain", "program": "dft", "known_error": "In pure non-magnetic metals, plain r²SCAN missed 22 measured heats of solution by 0.13 eV on average and up to 0.5, 32 changes of volume by 0.6 Å³ and up to 3.8, with transition metals' the worst, and 18 bindings with a vacancy by 0.07 eV and up to 0.2, and all three heats at saturation were 0.3 to 0.7 eV too high; no compound was checked."}, "notes": ["One atom of Zn took the place of one of Al or Ti in a supercell of 48 atoms that repeats every 9.7 Å, and the atoms were relaxed in the fixed cell. Each of two unlike sites was calculated."], "caution": "The crystal's structure or ground state is in some doubt; see the notes after the results.", "values": {"replaces": "Al", "heat_of_solution_from_its_element_eV": -0.35, "chemical_potential_of_the_replaced_atom_for_that_heat_from_its_element_eV": -0.22, "heat_of_solution_at_saturation_eV": 0.09, "change_of_volume_Å3_per_solute_atom": -1.8, "strongest_binding_with_a_neighbouring_vacancy_that_is_not_rare_at_that_chemical_potential_eV": -0.06, "that_vacancy_is_of": "Ti"}, "structure": {"cell": {"a": 3.956}, "sites": [["Ti", "1a", 0, 0, 0], ["Al", "3c", 0, 0.5, 0.5]], "relaxed_in": "r²SCAN", "starting_structure": "a calculated one from the Materials Cloud three-dimensional crystals database, as copied in the data set Massive Atomic Diversity"}, "ground_state": {"method": "r²SCAN", "program": "dft", "energy_above_hull_meV_per_atom": 33, "magnetic_order": "none"}, "notes_on_the_results": {"notes": ["Its heat of solution on Al is −0.35 eV, counted from hcp Zn (space group P6_3/mmc), so dissolving it gives off heat. That is for the growth of the host that favours the solute most, with a chemical potential, counted from the element at 0 K, of −0.22 eV for Al, in equilibrium with solid Ti₃Al₇ from Alexandria. The heat would be 0.25 eV on Ti, in the growth that favours each. So those differences needn't be site preferences. The Zn prefers the site of Al to that of Ti by 1.26 eV where the host is grown poorest in Al, and the site of Al to that of Ti by 0.38 eV where it is poorest in Ti. At saturation the heat on Al is 0.09 eV, with chemical potentials, counted from the elements at 0 K, of −0.22 eV for Zn and 0.00 eV for Al, in equilibrium with solid Ti₄ZnAl₁₁ from the Materials Project. The higher the heat at saturation, the less dissolves.", "With the Zn on Al, relaxing moves the nearest atoms: 4 Ti by 0.02 Å outwards; 8 Al by 0.02 Å inwards. The Zn stays on the site, and as nearest neighbours has 8 Al at 2.78 Å and 4 Ti at 2.82 Å. By the cell's stress and the host's bulk modulus, each atom of Zn would shrink the crystal by 1.8 Å³, or 12% of a mean atom's volume. This state has no moments, and no run started with one on the solute.", "On Ti the Zn would change the volume by +2.0 Å³, and has 12 Al at 2.77 Å.", "Its binding energy with a vacancy of Ti at 2.80 Å is −0.06 eV, so they repel. There the Zn, which is on Al, moves 0.03 Å towards the empty site. With other neighbours it is −0.04 eV for Al at 2.80 Å. Each is counted from the solute and the vacancy in cells of their own, with every cell corrected for its strain. A lone vacancy takes 0.19 eV on Ti and 0.85 eV on Al, in the growth for which the heat of solution is given. A kind that takes over 0.3 eV more than the cheapest is rare, and its binding doesn't count.", "No site between the atoms was calculated. Each cell was relaxed again after the Zn, or a lone vacancy's neighbour, had been pushed 0.3 Å off its place, so that no symmetry could hold it. That gained no more than 0.02 eV. A lower form may still have been missed. Zero-point motion and the entropy of vibrations are left out.", "The remaining notes are on the crystal's structure and ground state.", "The crystal lies 33 meV per atom above another structure of this formula, in space group I4/mmm."]}, "run_times": {"this_property": ["Choice of a supercell: 3 s on 16 vCPUs (Intel Xeon).", "r²SCAN single point, 3 runs (4 atoms, 2,592 k-points): 10 to 18 s each on 4 vCPUs, summing to 45 s.", "r²SCAN single point, 12 runs: from 18 s (48 atoms, 3×3×3 k-mesh, spin-polarised) to 2.6 min (47 atoms, 6×6×6 k-mesh) on 16 vCPUs (AMD EPYC), summing to 13 min.", "r²SCAN relaxation in a fixed cell, 18 runs (3×3×3 k-mesh): from 13 s (48 atoms, 4 steps) to 43 s (47 atoms, 5 steps) on 16 vCPUs (AMD EPYC), summing to 8.8 min.", "Together these used 6.0 vCPU-hours.", "Its runs, timed or not, include those on the perfect crystal, but not any shared ones behind its elements' energies and its competing phases."]}}